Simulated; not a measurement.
{"material": "amorphous SiO₂/largely crystalline HfO₂ with an oxide layer of 75% In and 25% Ta", "family": "dipole layers between amorphous silica and largely crystalline hafnia", "design": {"dopant": "Ta", "codopant": "In", "share": 75}, "added_cations_1e14_per_cm2": {"In": 5.44, "Ta": 1.81}, "method": "Learned potentials made this structure. NEP89 quenched the two films, and PET-MAD relaxed them, and then, with every mass set to 25 u, melted the middle of the stack at 5000 K, held it at 3200 K for 4.5 ps, cooled it to 1400 K in 9 ps and then to 100 K, and relaxed it. r²SCAN at 500 eV (PAW, Γ point, dipole correction) then relaxed it for up to 12 steps, towards 0.12 eV/Å. Atoms tagged 0 stayed where the potentials put them, and those tagged 2 moved as one body. The undoped stacks' and crystalline oxides' values were calculated beforehand in the DFT code, with the same PAW files. A threshold shift is the vacuum step of a blank, which is the same stack with a layer of HfO₂, less this stack's.", "check_against_measurements": "This method missed its check: for six elements, differences between mean shifts were 0.32 V off, where 0.25 was allowed and predicting no change gives 0.44. That supports a large change's direction, and not its size. The other quantities are unchecked. No measured shift was compared for In.", "limits": "There is no silicon channel, gate metal or fixed charge, and the layer was put at the interface by hand. The potentials have no explicit long-range electrostatics. PET-MAD's energies favour large dipoles more than r²SCAN's do, so it probably exaggerates differences between layers. The slab's free faces can set its gap. The melt's height is fixed by an assumed volume for each oxide, which the added thickness mostly repeats.", "note": "This is one small glass. Its step scatters from glass to glass by 0.6 to 1.2 V, depending on the layer, so only the mean of many is a prediction. A state's shares are as the DFT code divides it among the atoms, and another division would give other shares.", "zero_of_the_shifts": "The blank only adds HfO₂ to HfO₂, which should shift nothing, yet its vacuum step lies 0.26 ± 0.05 V from that of the stack with no layer, for an unknown cause. So the zero of these shifts is unsure by about that much, and those from the blank were mostly more negative than the measured ones. This layer's mean shift is negative from the blank and positive from the stack with no layer, so the calculation doesn't show which way it moves a threshold.", "threshold_shift_of_all_cells_V": {"mean": -0.159, "standard_error": 0.066, "cells": 127, "mean_from_the_stack_with_no_layer": 0.106}, "r2SCAN": {"vacuum_step_hafnia_less_silica_eV": -2.167, "slab_gap_eV": 3.092, "highest_filled_state_shares": {"O": 0.94, "Si": 0.03, "Hf": 0.0, "In": 0.02, "Ta": 0.0}, "lowest_empty_state_shares": {"O": 0.51, "Si": 0.04, "Hf": 0.05, "In": 0.38, "Ta": 0.02}, "threshold_shift_V": 0.622, "largest_force_left_eV_per_angstrom": 0.198, "dopants": {"In": {"effective_coordination_number": 4.77, "oxygen_bond_angstrom": 2.144, "share_of_its_oxygens_on_Si": 0.57, "share_of_its_oxygens_on_Hf": 0.52}, "Ta": {"effective_coordination_number": 4.78, "oxygen_bond_angstrom": 1.935, "share_of_its_oxygens_on_Si": 0.18, "share_of_its_oxygens_on_Hf": 0.64}}, "Si_O_Si_bridges": 39, "oxygens_on_one_Si": 18, "O_O_bonds": 0}, "structure_from_the_learned_potentials": {"cell_angstrom": [10.5, 10.5, 29.0], "elements": "O Si Si Si O O O Si O O O O O O O Si O O Si Si O O Si O O Si O O Si O Si O Si O Si O O O Si O O O O O Si Si O O O Si O O O O Si O O Si O O O O O Si O Si O Si Si Si O O O O O Hf O Hf O O Hf Hf Hf Hf Hf O O O Hf O O O O Hf O Hf O O O O O O O O O O O O O Hf O Hf Hf O Hf Hf O O O O Hf Hf O O O Hf O O Hf O Hf Hf Hf O O O Hf O O O O Hf O O O O O In O O O O In O Ta O O O O In In O In O In Ta", "tags": "1110101001101010110001001000111010000111111011110110101010000101001110101111211111112121212222212212122212221221222111112111222111222211221221211111111111111111111111", "positions_angstrom": [[5.974, 7.097, 13.602], [5.66, 9.463, 10.091], [3.239, 7.018, 15.597], [6.634, 8.382, 7.46], [3.485, 1.636, 11.436], [3.826, 2.789, 8.775], [6.003, 9.082, 11.609], [9.465, 2.589, 8.228], [0.504, 2.255, 7.764], [10.263, 7.647, 11.034], [1.834, 8.024, 9.496], [0.215, 10.23, 7.721], [4.341, 8.555, 9.681], [9.564, 5.928, 6.04], [5.484, 0.614, 10.132], [0.152, 10.073, 6.086], [7.57, 1.265, 11.421], [5.963, 3.259, 10.726], [8.408, 1.641, 5.791], [4.251, 2.934, 7.235], [5.741, 6.997, 7.462], [2.927, 8.637, 11.916], [5.97, 5.375, 7.383], [7.142, 5.053, 6.319], [8.417, 4.273, 10.703], [5.689, 0.572, 6.053], [8.088, 7.968, 6.916], [10.138, 7.206, 8.351], [9.129, 1.166, 11.172], [2.992, 5.757, 14.642], [6.862, 4.579, 10.378], [8.391, 1.663, 7.426], [7.183, 6.656, 12.548], [6.766, 9.087, 8.902], [2.854, 0.858, 6.098], [1.548, 0.157, 5.426], [4.211, 0.313, 5.383], [1.673, 1.259, 9.831], [0.476, 7.17, 9.684], [10.308, 0.57, 18.077], [6.516, 5.955, 11.23], [10.073, 3.487, 14.306], [2.357, 3.712, 10.611], [4.683, 4.481, 6.936], [9.572, 8.67, 12.069], [3.096, 7.899, 10.52], [8.749, 2.383, 16.101], [9.47, 1.939, 9.768], [3.076, 2.492, 6.174], [6.056, 1.72, 11.228], [0.769, 5.598, 9.949], [6.43, 4.784, 8.818], [9.536, 10.099, 11.268], [9.149, 4.119, 7.831], [7.623, 9.671, 16.002], [2.651, 0.53, 7.709], [3.101, 6.258, 10.932], [9.586, 7.378, 6.817], [9.504, 0.503, 5.392], [8.792, 3.213, 5.392], [6.974, 1.133, 5.202], [1.076, 4.929, 12.458], [6.045, 9.573, 6.547], [2.913, 2.316, 10.081], [5.433, 1.809, 7.089], [8.686, 4.574, 6.337], [5.516, 1.813, 12.782], [3.9, 1.706, 13.015], [1.898, 5.163, 11.017], [1.196, 0.878, 8.343], [3.793, 0.284, 13.825], [10.424, 8.464, 5.92], [8.495, 2.804, 20.13], [0.097, 5.707, 15.076], [1.397, 2.984, 20.093], [8.615, 6.909, 18.236], [10.194, 1.449, 21.983], [3.048, 4.17, 19.684], [5.016, 8.166, 20.144], [7.972, 5.623, 16.64], [1.736, 4.262, 14.398], [10.232, 4.267, 19.71], [10.328, 9.676, 19.654], [6.837, 9.312, 19.592], [6.694, 5.228, 23.371], [8.357, 0.093, 14.885], [4.945, 9.18, 23.736], [3.108, 0.347, 17.617], [4.945, 7.812, 22.265], [4.684, 6.716, 16.414], [3.189, 3.978, 21.785], [6.693, 6.696, 21.977], [10.197, 3.977, 21.788], [10.193, 5.227, 23.374], [3.192, 1.448, 21.98], [8.566, 1.584, 18.288], [4.941, 3.931, 23.736], [1.446, 9.177, 23.737], [5.092, 0.12, 19.309], [10.193, 6.696, 21.981], [1.248, 3.579, 16.251], [1.446, 3.93, 23.748], [1.443, 1.12, 23.798], [8.443, 1.123, 23.797], [3.03, 2.855, 13.772], [8.44, 6.375, 23.795], [6.701, 3.976, 21.788], [4.945, 1.121, 23.79], [4.87, 2.821, 20.124], [4.944, 2.562, 22.264], [6.701, 9.225, 21.782], [9.712, 4.323, 16.29], [1.443, 7.812, 22.262], [1.442, 6.373, 23.795], [8.444, 7.814, 22.263], [1.47, 6.925, 18.481], [9.943, 3.155, 18.07], [10.248, 8.199, 18.208], [8.418, 0.139, 19.818], [8.415, 8.049, 20.064], [10.194, 10.474, 23.368], [3.162, 9.632, 19.677], [1.548, 0.171, 19.91], [5.222, 5.301, 19.572], [3.195, 6.697, 21.981], [6.696, 10.477, 23.367], [10.196, 9.226, 21.781], [3.096, 5.659, 18.269], [6.73, 4.0, 19.754], [6.67, 7.728, 18.151], [1.443, 2.564, 22.272], [8.446, 2.566, 22.27], [3.193, 10.473, 23.367], [8.449, 3.931, 23.746], [8.289, 5.332, 19.516], [8.151, 7.949, 12.35], [3.192, 5.226, 23.372], [6.697, 1.448, 21.977], [10.319, 5.662, 17.931], [4.945, 6.374, 23.798], [8.447, 9.18, 23.738], [4.761, 6.902, 18.495], [3.193, 9.225, 21.78], [1.462, 8.158, 20.135], [8.068, 5.583, 13.409], [0.64, 0.986, 15.326], [5.221, 1.397, 16.467], [4.166, 10.231, 15.813], [3.566, 8.434, 14.869], [3.262, 2.853, 18.117], [8.504, 8.212, 16.047], [3.207, 8.212, 18.292], [6.676, 6.909, 15.538], [9.743, 1.873, 12.538], [4.802, 1.718, 18.221], [7.547, 10.336, 17.497], [6.133, 9.167, 15.57], [1.795, 7.36, 16.356], [1.348, 5.482, 19.976], [9.462, 4.363, 12.442], [4.592, 8.823, 13.041], [10.371, 8.84, 13.473], [1.419, 1.74, 17.356], [6.628, 2.587, 18.278], [10.485, 7.719, 15.13], [9.606, 1.529, 14.574]]}, "structure_after_r2SCAN": {"cell_angstrom": [10.5, 10.5, 29.0], "elements": "O Si Si Si O O O Si O O O O O O O Si O O Si Si O O Si O O Si O O Si O Si O Si O Si O O O Si O O O O O Si Si O O O Si O O O O Si O O Si O O O O O Si O Si O Si Si Si O O O O O Hf O Hf O O Hf Hf Hf Hf Hf O O O Hf O O O O Hf O Hf O O O O O O O O O O O O O Hf O Hf Hf O Hf Hf O O O O Hf Hf O O O Hf O O Hf O Hf Hf Hf O O O Hf O O O O Hf O O O O O In O O O O In O Ta O O O O In In O In O In Ta", "tags": "1110101001101010110001001000111010000111111011110110101010000101001110101111211111112121212222212212122212221221222111112111222111222211221221211111111111111111111111", "positions_angstrom": [[5.912, 7.397, 13.392], [5.708, 9.649, 10.014], [3.478, 7.174, 15.37], [6.634, 8.382, 7.46], [3.573, 1.574, 11.342], [3.826, 2.789, 8.775], [5.98, 9.198, 11.52], [9.465, 2.589, 8.228], [0.504, 2.255, 7.764], [10.342, 7.468, 11.023], [1.82, 8.161, 9.418], [0.215, 10.23, 7.721], [4.292, 8.917, 9.59], [9.564, 5.928, 6.04], [5.803, 0.8, 10.088], [0.152, 10.073, 6.086], [7.827, 1.258, 11.682], [6.42, 3.352, 10.783], [8.408, 1.641, 5.791], [4.251, 2.934, 7.235], [5.741, 6.997, 7.462], [2.856, 8.658, 11.822], [5.97, 5.375, 7.383], [7.142, 5.053, 6.319], [8.647, 4.753, 10.697], [5.689, 0.572, 6.053], [8.088, 7.968, 6.916], [10.138, 7.206, 8.351], [9.327, 1.131, 11.114], [3.243, 5.944, 14.375], [7.064, 4.769, 10.332], [8.391, 1.663, 7.426], [7.094, 6.985, 12.334], [6.766, 9.087, 8.902], [2.854, 0.858, 6.098], [1.548, 0.157, 5.426], [4.211, 0.313, 5.383], [1.651, 1.334, 9.828], [0.575, 7.158, 9.596], [10.536, 0.975, 17.76], [6.508, 6.13, 11.09], [10.216, 3.706, 13.914], [2.587, 3.775, 10.684], [4.683, 4.481, 6.936], [9.664, 8.734, 11.829], [3.138, 8.066, 10.373], [8.97, 2.679, 15.82], [9.422, 2.053, 9.779], [3.076, 2.492, 6.174], [6.379, 1.819, 11.253], [1.044, 5.62, 9.714], [6.43, 4.784, 8.818], [9.674, 10.053, 10.872], [9.149, 4.119, 7.831], [7.851, 9.908, 15.761], [2.651, 0.53, 7.709], [3.342, 6.411, 10.622], [9.586, 7.378, 6.817], [9.504, 0.503, 5.392], [8.792, 3.213, 5.392], [6.974, 1.133, 5.202], [1.35, 5.286, 12.256], [6.045, 9.573, 6.547], [2.939, 2.336, 10.07], [5.433, 1.809, 7.089], [8.686, 4.574, 6.337], [5.626, 1.948, 12.698], [4.02, 1.826, 12.88], [2.173, 5.293, 10.814], [1.196, 0.878, 8.343], [3.867, 0.454, 13.738], [10.424, 8.464, 5.92], [8.731, 3.232, 19.793], [0.122, 5.978, 14.569], [1.653, 3.391, 19.716], [8.868, 7.312, 17.891], [10.456, 1.913, 21.627], [3.311, 4.556, 19.331], [5.236, 8.614, 19.796], [8.17, 5.876, 16.416], [1.961, 4.488, 14.099], [10.462, 4.692, 19.357], [10.561, 10.082, 19.304], [7.097, 9.734, 19.238], [6.956, 5.692, 23.016], [8.635, 0.322, 14.69], [5.207, 9.644, 23.38], [3.362, 0.738, 17.375], [5.207, 8.276, 21.91], [4.948, 6.898, 16.139], [3.451, 4.442, 21.43], [6.955, 7.16, 21.621], [10.459, 4.441, 21.433], [10.455, 5.69, 23.018], [3.453, 1.912, 21.624], [8.796, 1.975, 17.952], [5.203, 4.395, 23.38], [1.708, 9.641, 23.382], [5.365, 0.552, 18.987], [10.454, 7.16, 21.625], [1.399, 3.955, 15.953], [1.708, 4.394, 23.392], [1.705, 1.583, 23.442], [8.705, 1.587, 23.441], [3.207, 3.043, 13.571], [8.702, 6.839, 23.439], [6.962, 4.439, 21.432], [5.206, 1.585, 23.434], [5.125, 3.248, 19.771], [5.206, 3.026, 21.909], [6.963, 9.689, 21.426], [9.853, 4.597, 15.942], [1.705, 8.275, 21.907], [1.704, 6.837, 23.439], [8.706, 8.278, 21.908], [1.704, 7.294, 18.169], [10.128, 3.555, 17.756], [10.526, 8.606, 17.838], [8.66, 0.57, 19.509], [8.714, 8.497, 19.703], [10.456, 10.938, 23.013], [3.4, 10.042, 19.298], [1.784, 0.578, 19.566], [5.485, 5.728, 19.272], [3.457, 7.161, 21.625], [6.958, 10.941, 23.012], [10.458, 9.69, 21.426], [3.351, 6.06, 17.982], [6.999, 4.439, 19.399], [6.913, 8.091, 17.868], [1.705, 3.028, 21.916], [8.708, 3.03, 21.914], [3.455, 10.937, 23.011], [8.711, 4.395, 23.391], [8.552, 5.768, 19.227], [8.173, 8.161, 12.04], [3.454, 5.69, 23.016], [6.959, 1.912, 21.622], [10.547, 6.053, 17.581], [5.207, 6.837, 23.442], [8.709, 9.644, 23.383], [5.017, 7.306, 18.186], [3.455, 9.689, 21.425], [1.744, 8.584, 19.781], [7.984, 6.018, 13.368], [0.945, 1.305, 15.113], [5.512, 1.649, 16.166], [4.432, 10.422, 15.677], [3.701, 8.658, 14.767], [3.54, 3.262, 17.733], [8.724, 8.444, 15.824], [3.463, 8.623, 17.872], [6.922, 7.065, 15.186], [10.208, 1.583, 12.408], [5.08, 2.125, 17.875], [7.791, 10.627, 17.239], [6.364, 9.398, 15.352], [1.978, 7.447, 16.067], [1.582, 5.885, 19.652], [9.69, 5.23, 12.407], [4.516, 9.037, 12.885], [10.43, 8.992, 13.219], [1.676, 2.107, 17.062], [6.88, 3.024, 17.918], [10.729, 7.985, 14.915], [9.897, 1.738, 14.31]]}, "run_times": ["melt and quench of 2 cells with the learned potential PET-MAD, 64 runs (166 atoms): 2,047 to 6,101 s each on 4 vCPUs (AMD EPYC, Intel Xeon).", "r²SCAN relaxation, 128 runs (166 atoms): 127 to 1,337 s each on 16 vCPUs (AMD EPYC, Intel Xeon).", "HSE06 single point, 4 runs (166 atoms): 655 to 1,292 s each on 16 vCPUs (AMD EPYC, Intel Xeon)."]}